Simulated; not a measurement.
{"material": "amorphous SiO₂/largely crystalline HfO₂ with an oxide layer of 50% Dy and 50% Sn", "family": "dipole layers between amorphous silica and largely crystalline hafnia", "design": {"dopant": "Sn", "codopant": "Dy", "share": 50}, "added_cations_1e14_per_cm2": {"Dy": 3.63, "Sn": 3.63}, "method": "Learned potentials made this structure. NEP89 quenched the two films, and PET-MAD relaxed them, and then, with every mass set to 25 u, melted the middle of the stack at 5000 K, held it at 3200 K for 4.5 ps, cooled it to 1400 K in 9 ps and then to 100 K, and relaxed it. r²SCAN in our DFT code at 500 eV (PAW, Γ point, dipole correction) then relaxed it for up to 12 steps, towards 0.12 eV/Å. Atoms tagged 0 stayed where the potentials put them, and those tagged 2 moved as one body. The undoped stacks' and crystalline oxides' values were calculated beforehand in our DFT code, with the same PAW files. A threshold shift is the vacuum step of a blank, which is the same stack with a layer of HfO₂, less this stack's. The learned potential is poor for open 4f shells, so it melted Y in place of Dy, and only the DFT relaxation tells the two apart. There Dy is trivalent, with its 4f electrons held in the core, so their levels are left out of the gap.", "check_against_measurements": "This method missed its check: for six elements, differences between mean shifts were 0.32 V off, where 0.25 was allowed and predicting no change gives 0.44. That supports a large change's direction, and not its size. The other quantities are unchecked. Measured with Dy alone, in other stacks: about −0.25 V from a 1 nm cap, of which an unknown share reached the interface (Van Elshocht et al., Journal of Vacuum Science and Technology B 27, 209, 2009). No measured shift was compared for Sn.", "limits": "There is no silicon channel, gate metal or fixed charge, and the layer was put at the interface by hand. The potentials have no explicit long-range electrostatics. PET-MAD's energies favour large dipoles more than r²SCAN's do, so it probably exaggerates differences between layers. The slab's free faces can set its gap. The melt's height is fixed by an assumed volume for each oxide, which the added thickness mostly repeats.", "note": "This is one small glass. Its step scatters from glass to glass by 0.6 to 1.2 V, depending on the layer, so only the mean of many is a prediction. A state's shares are as our DFT code divides it among the atoms, and another division would give other shares.", "caution": "Some of these results are doubtful; see the notes after them.", "zero_of_the_shifts": "The blank only adds HfO₂ to HfO₂, which should shift nothing, yet its vacuum step lies 0.26 ± 0.05 V from that of the stack with no layer, for an unknown cause. So the zero of these shifts is unsure by about that much, and those from the blank were mostly more negative than the measured ones. This layer's mean shift is negative from the blank and positive from the stack with no layer, so the calculation doesn't show which way it moves a threshold.", "threshold_shift_of_all_cells_V": {"mean": -0.231, "standard_error": 0.069, "cells": 121, "mean_from_the_stack_with_no_layer": 0.03}, "r2SCAN": {"vacuum_step_hafnia_less_silica_eV": -0.933, "slab_gap_eV": 3.512, "highest_filled_state_shares": {"O": 0.95, "Si": 0.0, "Hf": 0.04, "Sn": 0.01, "Dy": 0.0}, "lowest_empty_state_shares": {"O": 0.6, "Si": 0.04, "Hf": 0.06, "Sn": 0.29, "Dy": 0.02}, "threshold_shift_V": -0.406, "largest_force_left_eV_per_angstrom": 0.078, "dopants": {"Dy": {"effective_coordination_number": 4.66, "oxygen_bond_angstrom": 2.217, "share_of_its_oxygens_on_Si": 0.82, "share_of_its_oxygens_on_Hf": 0.18}, "Sn": {"effective_coordination_number": 5.03, "oxygen_bond_angstrom": 2.023, "share_of_its_oxygens_on_Si": 0.33, "share_of_its_oxygens_on_Hf": 0.67}}, "Si_O_Si_bridges": 39, "oxygens_on_one_Si": 18, "O_O_bonds": 0}, "structure_from_the_learned_potentials": {"cell_angstrom": [10.5, 10.5, 30.0], "elements": "O Si O O O O Si O O O Si O O O Si O O Si O Si O Si O O O Si O Si Si O Si Si O O O O Si O O O O O Si O O O O O Si Si Si Si O O O O O O O O Si O O Si Si Si O O Si O Si O Hf O O O Hf Hf Hf O O O Hf Hf O O O Hf Hf O O Hf O O O O Hf O O Hf Hf Hf O O O O O O Hf O Hf O O O O O Hf O Hf Hf O Hf O Hf O O O O O O Hf O Hf O O O O O Hf Hf O O O O O O O Sn O O O Sn Dy O Dy Dy Dy O O O O O Sn O Sn O", "tags": "1010111101100101101110101000101111011100001000010010101001000001011011002222222111221221121211111221122211222111212121212121212122112212121112111111111111111111111111", "positions_angstrom": [[7.64, 9.673, 13.913], [9.276, 6.598, 9.136], [1.452, 9.951, 10.991], [2.996, 5.014, 5.419], [7.582, 2.376, 11.361], [8.98, 6.327, 13.222], [2.774, 6.352, 14.562], [9.701, 0.236, 12.522], [1.563, 6.036, 7.15], [8.822, 6.172, 10.6], [0.609, 0.571, 11.829], [9.256, 2.443, 7.704], [2.486, 1.594, 9.144], [8.648, 0.677, 15.784], [8.118, 1.306, 7.593], [7.258, 10.366, 11.341], [4.542, 5.461, 12.643], [5.619, 5.34, 8.69], [3.614, 9.833, 12.292], [2.936, 9.271, 10.744], [3.679, 5.382, 15.435], [3.418, 9.474, 7.673], [6.999, 4.614, 12.296], [8.483, 7.932, 8.618], [6.693, 4.031, 18.834], [4.455, 5.193, 6.122], [5.246, 6.572, 5.76], [1.819, 4.564, 6.487], [7.995, 9.736, 15.537], [4.248, 5.209, 7.78], [3.132, 9.279, 13.84], [1.495, 2.606, 9.966], [1.966, 5.685, 13.277], [9.147, 4.831, 18.844], [0.328, 7.123, 9.083], [8.883, 8.473, 11.83], [8.322, 9.85, 12.437], [0.331, 3.091, 14.474], [0.644, 3.569, 8.991], [4.739, 2.2, 7.836], [10.146, 8.079, 6.709], [4.772, 8.794, 7.098], [8.331, 6.972, 11.94], [6.522, 4.073, 8.171], [7.016, 1.912, 6.559], [3.622, 9.763, 9.276], [6.17, 6.789, 8.218], [5.229, 1.434, 10.695], [5.922, 2.996, 7.08], [5.887, 7.631, 6.845], [6.802, 1.218, 10.544], [8.675, 8.676, 7.192], [1.614, 1.263, 12.95], [8.685, 10.321, 7.241], [0.368, 1.756, 10.751], [0.257, 4.085, 6.384], [2.465, 3.141, 7.008], [3.537, 7.729, 14.106], [2.119, 8.528, 7.526], [7.323, 1.287, 9.007], [10.026, 3.853, 7.837], [3.101, 0.407, 6.94], [5.366, 3.873, 5.82], [5.884, 5.646, 11.822], [0.922, 7.451, 7.589], [7.156, 3.07, 12.753], [5.707, 2.617, 13.39], [9.201, 5.213, 8.237], [1.619, 2.138, 14.383], [5.275, 5.344, 10.268], [3.167, 1.871, 7.688], [7.318, 8.254, 6.355], [9.746, 2.402, 23.051], [8.391, 9.406, 24.512], [3.14, 5.902, 24.522], [8.39, 5.902, 24.513], [9.758, 5.901, 23.044], [7.089, 4.15, 24.15], [9.758, 9.403, 23.043], [9.515, 5.903, 20.998], [4.331, 2.211, 20.656], [1.322, 6.773, 15.399], [1.844, 7.652, 24.151], [7.095, 7.653, 24.143], [9.613, 7.646, 18.946], [8.332, 0.666, 22.561], [5.941, 2.404, 24.579], [7.866, 4.888, 17.252], [8.299, 7.649, 20.508], [3.082, 4.145, 22.57], [1.262, 4.182, 18.969], [1.836, 0.654, 24.158], [6.986, 6.031, 20.432], [6.583, 6.325, 17.506], [6.991, 3.394, 16.213], [4.346, 2.143, 17.046], [3.016, 0.602, 16.848], [0.688, 2.402, 24.581], [5.611, 4.15, 22.766], [5.471, 2.393, 18.977], [0.3, 2.318, 19.02], [4.506, 5.903, 23.049], [0.362, 4.15, 22.768], [5.95, 5.908, 24.571], [4.167, 9.425, 20.996], [1.534, 1.291, 15.733], [3.095, 7.654, 22.567], [5.61, 0.656, 22.767], [4.494, 2.404, 23.058], [6.998, 2.366, 20.603], [2.967, 0.588, 20.396], [7.087, 9.145, 19.911], [5.952, 9.401, 24.573], [9.502, 2.521, 20.68], [5.621, 7.654, 22.755], [9.682, 0.449, 19.019], [7.089, 0.655, 24.15], [4.157, 0.022, 18.568], [4.506, 9.404, 23.051], [0.41, 9.28, 18.973], [3.132, 2.405, 24.539], [3.07, 7.698, 20.424], [8.333, 4.143, 22.562], [8.065, 4.132, 20.47], [0.699, 5.906, 24.575], [1.8, 5.884, 20.838], [3.14, 9.405, 24.523], [1.347, 9.454, 17.123], [0.362, 0.657, 22.768], [3.081, 0.666, 22.572], [5.444, 5.849, 19.116], [1.825, 0.984, 18.58], [1.837, 4.15, 24.158], [8.382, 2.404, 24.53], [6.714, 0.796, 18.712], [0.373, 7.653, 22.758], [1.645, 7.453, 18.902], [8.346, 7.655, 22.557], [8.126, 0.62, 20.3], [2.767, 4.114, 20.446], [9.416, 9.375, 20.963], [0.698, 9.4, 24.574], [9.759, 2.666, 17.409], [4.28, 5.994, 20.891], [2.481, 3.414, 10.986], [2.932, 7.689, 10.793], [4.661, 7.751, 18.89], [5.852, 9.415, 18.346], [4.178, 4.234, 18.959], [8.388, 2.963, 13.751], [1.783, 2.328, 20.684], [8.952, 2.622, 15.609], [4.839, 3.56, 15.347], [1.476, 9.274, 13.874], [10.43, 5.251, 14.182], [2.897, 5.636, 11.325], [3.902, 1.873, 12.236], [1.699, 9.456, 20.456], [3.1, 2.771, 14.203], [6.685, 7.047, 11.853], [3.665, 10.192, 15.076], [9.228, 4.837, 15.855], [0.606, 8.643, 15.512], [9.185, 8.584, 15.771], [0.35, 5.947, 19.398], [6.738, 9.353, 16.529]]}, "structure_after_r2SCAN": {"cell_angstrom": [10.5, 10.5, 30.0], "elements": "O Si O O O O Si O O O Si O O O Si O O Si O Si O Si O O O Si O Si Si O Si Si O O O O Si O O O O O Si O O O O O Si Si Si Si O O O O O O O O Si O O Si Si Si O O Si O Si O Hf O O O Hf Hf Hf O O O Hf Hf O O O Hf Hf O O Hf O O O O Hf O O Hf Hf Hf O O O O O O Hf O Hf O O O O O Hf O Hf Hf O Hf O Hf O O O O O O Hf O Hf O O O O O Hf Hf O O O O O O O Sn O O O Sn Dy O Dy Dy Dy O O O O O Sn O Sn O", "tags": "1010111101100101101110101000101111011100001000010010101001000001011011002222222111221221121211111221122211222111212121212121212122112212121112111111111111111111111111", "positions_angstrom": [[7.664, 9.573, 13.736], [9.276, 6.598, 9.136], [1.412, 9.937, 10.906], [2.996, 5.014, 5.419], [7.635, 2.443, 11.303], [8.926, 6.536, 13.212], [2.723, 6.286, 14.436], [9.721, 0.25, 12.488], [1.563, 6.036, 7.15], [8.838, 6.155, 10.603], [0.642, 0.554, 11.806], [9.256, 2.443, 7.704], [2.486, 1.594, 9.144], [8.582, 0.747, 15.476], [8.118, 1.306, 7.593], [7.249, 10.433, 11.298], [4.544, 5.598, 12.611], [5.619, 5.34, 8.69], [3.613, 9.75, 12.131], [2.881, 9.224, 10.665], [3.646, 5.36, 15.332], [3.418, 9.474, 7.673], [6.983, 4.716, 12.184], [8.483, 7.932, 8.618], [7.068, 4.11, 18.568], [4.455, 5.193, 6.122], [5.246, 6.572, 5.76], [1.819, 4.564, 6.487], [8.017, 9.752, 15.334], [4.248, 5.209, 7.78], [3.099, 9.218, 13.653], [1.507, 2.609, 9.965], [1.964, 5.617, 13.115], [9.504, 4.924, 18.488], [0.328, 7.123, 9.083], [8.911, 8.54, 11.579], [8.359, 9.865, 12.305], [0.362, 2.988, 14.259], [0.644, 3.569, 8.991], [4.739, 2.2, 7.836], [10.146, 8.079, 6.709], [4.772, 8.794, 7.098], [8.319, 7.074, 11.865], [6.522, 4.073, 8.171], [7.016, 1.912, 6.559], [3.622, 9.763, 9.276], [6.17, 6.789, 8.218], [5.251, 1.53, 10.641], [5.922, 2.996, 7.08], [5.887, 7.631, 6.845], [6.814, 1.287, 10.524], [8.675, 8.676, 7.192], [1.708, 1.185, 12.913], [8.685, 10.321, 7.241], [0.39, 1.782, 10.776], [0.257, 4.085, 6.384], [2.465, 3.141, 7.008], [3.476, 7.689, 14.02], [2.119, 8.528, 7.526], [7.323, 1.287, 9.007], [10.026, 3.853, 7.837], [3.101, 0.407, 6.94], [5.366, 3.873, 5.82], [5.871, 5.764, 11.776], [0.922, 7.451, 7.589], [7.193, 3.189, 12.655], [5.786, 2.664, 13.316], [9.201, 5.213, 8.237], [1.71, 2.134, 14.308], [5.246, 5.378, 10.25], [3.167, 1.871, 7.688], [7.318, 8.254, 6.355], [10.176, 2.388, 22.677], [8.821, 9.392, 24.138], [3.57, 5.888, 24.148], [8.821, 5.888, 24.139], [10.189, 5.887, 22.671], [7.519, 4.136, 23.777], [10.189, 9.39, 22.669], [9.964, 5.902, 20.625], [4.729, 2.207, 20.264], [1.25, 6.662, 15.205], [2.274, 7.638, 23.778], [7.526, 7.639, 23.769], [9.995, 7.654, 18.546], [8.762, 0.652, 22.187], [6.371, 2.39, 24.206], [8.154, 5.002, 16.977], [8.709, 7.607, 20.128], [3.513, 4.131, 22.196], [1.608, 4.153, 18.574], [2.266, 0.64, 23.785], [7.388, 6.021, 20.2], [6.996, 6.511, 17.354], [7.118, 3.51, 16.031], [4.557, 2.057, 16.837], [3.218, 0.5, 16.587], [1.118, 2.388, 24.207], [6.042, 4.136, 22.393], [5.867, 2.459, 18.62], [0.605, 2.302, 18.67], [4.936, 5.889, 22.675], [0.793, 4.136, 22.394], [6.381, 5.894, 24.197], [4.614, 9.426, 20.616], [1.678, 1.423, 15.736], [3.525, 7.641, 22.193], [6.04, 0.642, 22.393], [4.924, 2.39, 22.684], [7.433, 2.359, 20.193], [3.334, 0.55, 20.059], [7.447, 9.094, 19.589], [6.382, 9.387, 24.199], [9.948, 2.58, 20.348], [6.051, 7.64, 22.381], [9.928, 0.459, 18.678], [7.519, 0.641, 23.776], [4.293, -0.188, 18.221], [4.936, 9.39, 22.677], [0.763, 9.338, 18.733], [3.562, 2.391, 24.166], [3.413, 7.696, 20.083], [8.763, 4.13, 22.189], [8.503, 4.141, 20.125], [1.129, 5.892, 24.202], [2.196, 5.863, 20.423], [3.57, 9.392, 24.149], [1.542, 9.401, 16.774], [0.792, 0.643, 22.394], [3.511, 0.652, 22.198], [5.829, 5.852, 18.892], [2.005, 0.786, 18.352], [2.268, 4.136, 23.784], [8.813, 2.39, 24.156], [6.888, 0.71, 18.449], [0.803, 7.639, 22.384], [2.008, 7.508, 18.57], [8.776, 7.641, 22.184], [8.412, 0.552, 19.948], [3.147, 4.095, 20.061], [9.841, 9.334, 20.569], [1.128, 9.386, 24.2], [9.834, 2.69, 17.204], [4.657, 5.947, 20.57], [2.516, 3.389, 10.974], [2.834, 7.643, 10.668], [4.945, 7.686, 18.607], [6.057, 9.342, 18.133], [4.558, 4.26, 18.558], [8.483, 3.271, 13.6], [2.184, 2.325, 20.282], [9.043, 2.644, 15.41], [4.899, 3.604, 15.25], [1.449, 9.222, 13.684], [10.357, 5.115, 13.746], [2.943, 5.599, 11.214], [3.947, 1.796, 12.222], [2.089, 9.416, 20.224], [3.166, 2.809, 14.089], [6.678, 7.156, 11.738], [3.717, 10.239, 14.747], [9.498, 4.868, 15.604], [0.601, 8.527, 15.315], [9.22, 8.673, 15.68], [0.748, 5.958, 18.975], [6.739, 9.381, 16.268]]}, "notes_on_the_results": {"known_limit": "Where our DFT code holds a lanthanide's 4f shell in the core, it uses pslibrary's PAW files with an added f projector. That projector was set by agreement with VASP, so a repeat in VASP isn't wholly independent. "}, "run_times": ["melt and quench of 2 cells with the learned potential PET-MAD, 64 runs (166 atoms): 2,540 to 7,335 s each on 4 vCPUs (AMD EPYC, Intel Xeon).", "r²SCAN relaxation in our DFT code, 127 runs (166 atoms): 110 to 2,167 s each on 16 vCPUs (AMD EPYC, Intel Xeon).", "HSE06 single point in our DFT code, 3 runs (166 atoms): 571 to 743 s each on 16 vCPUs (AMD EPYC)."]}